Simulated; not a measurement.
{"formula": "Sr2Mg2Zn15", "space_group": "R-3m", "property": "optical response and colour of a metal", "method": {"name": "r²SCAN", "program": "dft", "known_error": "In our tests on 21 metals, its reflectance near 633 nm missed the measured one by 4 percentage points in the median, but by 19 to 28 in copper, TiN and AuAl₂, and in an earlier test by 38 in VN."}, "notes": ["The spectrum is that of independent particles, without local fields or spin–orbit coupling. The free electrons' damping isn't calculated, but taken as 0.1 eV. The transitions between bands are smeared by 0.1 eV, and their lifetimes, which would smooth peaks and dips, are left out.", "A reflectance is a flat surface's at normal incidence, and the colour is that of its mirror reflection in daylight. They and ε are means over polarisations. The film is free-standing and has that mean ε, and the sunlight is AM1.5G. The sphere is far smaller than the wavelength, and a value for a range is a mean over photon energy.", "The lowest plasmon is taken as the first energy at which ε₁ rises through zero with an ε₂ under 2, or under 5 if that zero is sharp. The strongest peak of energy loss can lie far higher. Over 8 eV ε₁ often grazes zero, so the plasmon can be many eV wide, and another zero could have counted. Its energy hasn't been tested against measurement."], "values": {"unscreened_plasma_energy_of_free_electrons_eV": 4.78, "least_unscreened_plasma_energy_over_polarisations_eV": 4.62, "polarisation_of_plasmon_and_onset": "none, as they are those of the mean ε", "lowest_plasmon_eV": 11.56, "interband_onset_eV": null, "reflectance_percent": {"450 nm": 74, "550 nm": 74, "633 nm": 73, "650 nm": 72}, "permittivity_at_633_nm": {"ε1": -19, "ε2": 30}, "interband_ε2": {"0.5 eV": 137, "0.75 eV": 66, "1 eV": 40, "1.25 eV": 37, "1.5 eV": 40, "2 eV": 28, "3 eV": 11, "5 eV": 3.2}, "plasmonic_quality_−ε1/ε2_at_633_nm": 0.64, "colour_CIELAB": {"L*": 89, "a*": -1, "b*": 0, "C*": 1}, "sunlight_absorbed_by_an_opaque_piece_percent": 25, "daylight_through_a_10_nm_film_percent": 15, "width_of_hyperbolic_range_eV": 0.0, "absorption_of_a_small_sphere_in_water_um2_per_um3": {"400 to 700 nm": 9.8, "700 to 1350 nm": 3.2}, "mean_interband_ε2_from_800_to_2500_nm": 56}, "structure": {"cell": {"a": 9.194, "c": 13.354}, "sites": [["Sr", "6c", 0, 0, 0.3445], ["Mg", "6c", 0, 0, 0.1041], ["Zn", "9d", 0.5, 0, 0.5], ["Zn", "18f", 0.2907, 0, 0], ["Zn", "18h", 0.164, 0.836, 0.4874]], "relaxed_in": "r²SCAN", "starting_structure": "a calculated one from the Alexandria database"}, "ground_state": {"method": "r²SCAN", "program": "dft", "energy_above_hull_meV_per_atom": 36, "magnetic_order": "none"}, "notes_on_the_results": {"notes": ["The free electrons' plasma energy is 4.78 eV (4.9 across c and 4.6 along c). With the transitions between bands, the lowest plasmon lies at 11.56 eV, where the mean ε₁ rises through zero and ε₂, with the free electrons' part, is 0.63.", "The mean ε₂ of the transitions between bands is already over 1 at 0.3 eV, the lowest energy that is looked at, so no onset is given. A clear window, in which it stays under 1 just above the plasmon, is looked for only where the plasmon lies under 5 eV.", "At 633 nm, depending on the polarisation, it reflects 71% across c and 76% along c, a contrast of 5 points.", "The absorption of a small sphere of it in water has no strong, clear peak between 0.5 and 5 eV, but rises to 138 μm² per μm³ by 5 eV. The sphere's plasmon needs ε₁ near −3.5 and a small ε₂."]}, "run_times": {"this_property": ["r²SCAN single point with independent-particle optics (19 atoms, 200 k-points, 217 bands, k·p interpolation between the k-points): 3.4 min on 4 vCPUs (AMD EPYC)."]}}